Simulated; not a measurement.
{"formula": "KWTeO6", "space_group": "P-31c", "property": "magnetic ground state among collinear orders", "method": {"name": "r²SCAN", "program": "dft", "known_error": "On oxides and halides that come out as metals without a U in our tests, it told rightly whether a magnet has a net moment or is an antiferromagnet in 25 of 44, and gave moments to 32 of 38 that have no magnetic order. Its competing phases and elements may have used any of our builds. Put on one zero, their energies agreed within 0.13 meV per atom in nine of ten, but about one magnetic run in fifty ended in another state."}, "notes": ["The values leave out spin–orbit coupling."], "values": {"magnetic_order": "none", "kind_of_order_is_decided_in_this_method": true, "net_moment_μB_per_formula_unit": 0.0}, "structure": {"cell": {"a": 5.352, "c": 11.631}, "sites": [["K", "2b", 0, 0, 0], ["W", "2c", "1/3", "2/3", 0.25], ["Te", "2d", "2/3", "1/3", 0.25], ["O", "12i", -0.0089, 0.3999, 0.6541]], "relaxed_in": "r²SCAN", "starting_structure": "a calculated one from the Alexandria database"}, "ground_state": {"method": "r²SCAN", "program": "dft", "energy_above_hull_meV_per_atom": 117}, "notes_on_the_results": {"notes": ["No lower state came from starting with parallel or opposed spins."]}}